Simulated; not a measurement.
{"material": "Ni₃Ge on GaAs(001)", "family": "metallic compounds on III–V and II–VI semiconductors", "design": {"semiconductor": "GaAs", "face": "(001)", "contact": "Ni3Ge"}, "name": "Ni₃Ge on GaAs(001)", "semiconductor": "GaAs", "semiconductor_face": "(001)", "contact": "Ni3Ge", "contact_structure": "Cu₃Au type", "contact_space_group": "Pm-3m", "spin": "none, so any magnetic order is left out", "terminating_element": null, "segregated_element": null, "method": "Periodic cells of alternating semiconductor and contact, each with two interfaces and its own orientation of the contact, which takes the strain. The learned potential PET-MAD chose each cell's endings and arrangement. Our DFT code then relaxed all but the semiconductor's middle in r²SCAN (PAW, 480 eV). A barrier joins r²SCAN's Fermi level to the bulk's HSE06 band edges through the electrostatic potential in that middle, with spin–orbit coupling in the valence edge. It and the interface energy are means of the cell's two interfaces. The interface energy is against the bulk semiconductor and the strained contact, whose strain energy is the learned potential's, at the chemical potentials given, which are in the middle of any range that is left free, and against the pure element for any added atoms. That with no reservoir has each cell at the potentials that favour it least, of those that the two crystals allow. A relaxation has settled once its forces are under 0.12 eV/Å and the next step promises under 0.03 eV, or once they are under 0.35 eV/Å and two steps have gained under 0.03 eV.", "check_against_measurements": {"summary": "This method failed its comparison with measurements on such contacts. Against 47 published barriers of cleanly laid contacts on III–V crystals, nearly all pure metals and two on an antimony-covered face, it was 0.30 eV off (root mean square), and 0.19 eV too low on average. The difference between two contacts on one crystal was 0.22 eV off, which is worse than the 0.17 eV of predicting none, though the difference between two semiconductors under one metal did beat that. These compounds, the ordered alloys and interface energies are unchecked. So these values are this method's, and aren't known to be a real contact's.", "properties": {}}, "notes": ["with one cell, the barrier is that of the arrangement found, and another search could give a different one", "arsenic's chemical potential is against its layers as r²SCAN relaxed them, which lie much further apart than in grey arsenic", "every interface is clean and at 0 K; the search lets the outer 3 to 4 Å of each crystal mix, which for a reactive metal can take up most or all of the contact, as that may be only 11 Å thick", "the search is short and can miss the lowest arrangement, and the barriers have no image lowering or band bending", "the k-mesh is shifted to leave out the zone's centre, so states at a band's very edge aren't sampled; a negative barrier means that the Fermi level lies in the band, and its size is rough", "VASP supplied the band edges' small steps from the k-mesh to the true extrema, and the spin–orbit shift"], "electron_barrier_eV": 0.61, "hole_barrier_eV": 0.61, "hse06_band_gap_eV": 1.23, "interface_energy_J_per_m2": 1.11, "interface_energy_with_no_reservoir_J_per_m2": 1.41, "values_are": "means over the cells", "cells_without_a_result": 0, "barrier_standard_error_eV": 0.26, "barrier_standard_error_is": "from the difference between a cell's two interfaces", "chemical_potentials_against_the_elements_eV": {"Ga": -0.45, "As": -0.45, "Ni": -0.16, "Ge": -0.49}, "cells": [{"contact_face": "(100)", "contact_strains_percent": [1.5, 1.5], "area_angstrom2": 64.3, "formula": "As31Ga30Ge20Ni72", "electron_barrier_eV": 0.61, "hole_barrier_eV": 0.61, "interface_energy_J_per_m2": 1.11, "rough_electron_barriers_at_the_semiconductors_upper_and_lower_faces_from_the_field_in_its_middle_eV": [0.35, 0.87], "k_mesh": [4, 4, 1], "largest_force_eV_per_angstrom": 0.036, "relaxation_settled": true, "thickest_mixed_layer_angstrom": 0.5, "contact_atoms": 92, "contact_atoms_over_3.6_angstrom_from_the_semiconductors": 59, "structure_from_the_learned_potential": {"lattice_angstrom": [[8.019, 0.0, 0.0], [0.0, 8.019, 0.0], [1.092, 3.835, 37.228]], "species": ["Ni", "Ni", "Ni", "Ni", "Ni", "Ge", "Ge", "Ge", "Ge", "Ge", "Ni", "Ni", "Ni", "Ni", "Ni", "Ni", "Ni", "Ni", "Ni", "Ni", "As", "As", "As", "Ga", "Ga", "Ni", "Ni", "Ga", "Ga", "As", "As", "As", "As", "Ga", "Ga", "Ga", "Ga", "As", "As", "As", "As", "Ga", "Ga", "Ga", "Ga", "As", "As", "As", "As", "Ga", "Ga", "Ga", "Ga", "As", "As", "As", "As", "Ga", "Ga", "Ga", "Ga", "As", "As", "As", "As", "Ga", "Ga", "Ga", "Ga", "As", "As", "As", "As", "Ga", "Ga", "Ga", "Ga", "Ga", "As", "Ga", "As", "As", "As", "Ni", "Ni", "Ni", "Ni", "Ni", "Ni", "Ni", "Ni", "Ni", "Ni", "Ge", "Ge", "Ge", "Ge", "Ge", "Ni", "Ni", "Ni", "Ni", "Ni", "Ni", "Ni", "Ni", "Ni", "Ni", "Ni", "Ni", "Ni", "Ni", "Ni", "Ni", "Ni", "Ni", "Ni", "Ni", "Ge", "Ge", "Ge", "Ge", "Ge", "Ni", "Ni", "Ni", "Ni", "Ni", "Ni", "Ni", "Ni", "Ni", "Ni", "Ni", "Ni", "Ni", "Ni", "Ni", "Ge", "Ge", "Ge", "Ge", "Ge", "Ni", "Ni", "Ni", "Ni", "Ni", "Ni", "Ni", "Ni", "Ni", "Ni"], "cartesian_positions_angstrom": [[7.323, 3.359, -14.447], [4.073, 1.727, -14.421], [5.641, 6.542, -14.423], [0.947, 0.107, -14.409], [2.513, 4.962, -14.403], [6.477, 0.92, -14.396], [4.902, 4.155, -14.379], [0.122, 5.736, -14.354], [1.721, 2.547, -14.342], [3.283, 7.347, -14.31], [7.262, 7.312, -12.75], [0.065, 1.723, -12.754], [6.53, 4.951, -12.709], [5.729, 2.534, -12.708], [0.977, 4.15, -12.653], [3.362, 3.376, -12.632], [4.863, 0.13, -12.648], [4.093, 5.729, -12.599], [2.474, 0.98, -12.582], [1.708, 6.514, -12.572], [7.402, 3.343, -11.246], [0.773, 0.107, -11.236], [4.164, 1.785, -11.125], [5.674, 6.505, -11.036], [2.572, 4.938, -10.917], [6.507, 0.709, -10.812], [5.109, 4.194, -10.761], [2.219, 1.572, -9.535], [6.074, 2.332, -9.159], [1.96, 3.876, -8.694], [6.15, 7.948, -8.55], [5.771, 4.582, -8.471], [2.142, 7.478, -8.463], [7.961, 4.056, -7.202], [4.055, -0.01, -7.083], [3.854, 4.04, -7.054], [0.162, 7.976, -7.1], [4.003, 6.025, -5.624], [4.012, 2.009, -5.681], [8.023, 5.995, -5.668], [8.024, 2.019, -5.739], [6.015, 2.005, -4.253], [6.015, 6.015, -4.253], [2.005, 2.005, -4.253], [2.005, 6.015, -4.253], [6.015, 4.01, -2.835], [6.015, 0.0, -2.835], [2.005, 4.01, -2.835], [2.005, 0.0, -2.835], [0.0, 0.0, -1.418], [0.0, 4.01, -1.418], [4.01, 0.0, -1.418], [4.01, 4.01, -1.418], [0.0, 2.005, 0.0], [0.0, 6.015, 0.0], [4.01, 2.005, 0.0], [4.01, 6.015, 0.0], [2.005, 6.015, 1.418], [2.005, 2.005, 1.418], [6.015, 6.015, 1.418], [6.015, 2.005, 1.418], [2.005, 0.0, 2.835], [2.005, 4.01, 2.835], [6.015, 0.0, 2.835], [6.015, 4.01, 2.835], [4.01, 4.01, 4.253], [4.01, 0.0, 4.253], [8.019, 4.01, 4.253], [8.019, 0.0, 4.253], [3.758, 6.052, 5.69], [4.154, 2.034, 5.698], [7.891, 5.983, 5.669], [8.263, 1.967, 5.728], [6.216, 1.609, 6.947], [5.822, 6.131, 6.912], [2.285, 2.098, 7.293], [1.733, 5.891, 7.276], [5.984, 7.908, 8.827], [2.045, 4.012, 9.063], [5.233, 5.32, 9.12], [3.386, 0.765, 9.216], [0.571, 7.142, 9.227], [6.731, 2.59, 9.209], [7.592, 0.796, 10.537], [4.395, 7.15, 10.574], [5.168, 1.558, 10.605], [0.417, 3.216, 10.601], [6.814, 6.385, 10.658], [3.575, 4.74, 10.657], [1.196, 5.555, 10.76], [2.777, 2.384, 10.746], [1.981, -0.039, 10.803], [5.979, 3.97, 10.838], [5.992, -0.039, 12.38], [1.162, 1.584, 12.395], [2.812, 6.361, 12.398], [7.605, 4.779, 12.406], [4.374, 3.155, 12.412], [5.159, 5.634, 12.411], [6.842, 2.293, 12.414], [3.64, 0.748, 12.445], [0.34, 7.222, 12.452], [1.967, 3.957, 12.466], [1.178, 5.587, 14.142], [5.992, 3.968, 14.096], [2.785, 2.356, 14.155], [7.597, 0.761, 14.187], [4.391, 7.181, 14.177], [0.37, 3.167, 14.165], [5.201, 1.57, 14.155], [1.988, -0.038, 14.133], [6.787, 6.372, 14.151], [3.588, 4.772, 14.151], [1.984, 3.975, 15.885], [6.782, 2.383, 15.893], [3.584, 0.766, 15.892], [0.386, 7.171, 15.89], [5.199, 5.553, 15.887], [7.594, 4.772, 15.886], [4.393, 3.169, 15.887], [1.185, 1.561, 15.891], [5.994, -0.042, 15.894], [2.783, 6.376, 15.888], [1.18, 5.572, 17.629], [5.993, 3.972, 17.639], [2.784, 2.368, 17.626], [7.597, 0.763, 17.624], [4.389, 7.173, 17.616], [0.379, 3.168, 17.621], [5.191, 1.564, 17.63], [1.98, -0.042, 17.628], [6.796, 6.375, 17.627], [3.584, 4.771, 17.63], [1.971, 3.965, 19.366], [6.807, 2.37, 19.363], [3.584, 0.752, 19.353], [0.381, 7.172, 19.369], [5.19, 5.582, 19.361], [7.6, 4.769, 19.375], [4.385, 3.167, 19.365], [1.182, 1.563, 19.371], [5.995, -0.041, 19.364], [2.784, 6.371, 19.371], [1.186, 5.563, 21.12], [5.979, 3.968, 21.09], [2.79, 2.359, 21.094], [7.596, 0.77, 21.099], [4.388, 7.18, 21.102], [0.38, 3.16, 21.13], [5.181, 1.566, 21.075], [1.993, -0.042, 21.102], [6.79, 6.377, 21.104], [3.585, 4.768, 21.091]]}, "structure_relaxed_in_r2scan": {"lattice_angstrom": [[8.019, 0.0, 0.0], [0.0, 8.019, 0.0], [1.098, 3.848, 37.262]], "species": ["Ni", "Ni", "Ni", "Ni", "Ni", "Ge", "Ge", "Ge", "Ge", "Ge", "Ni", "Ni", "Ni", "Ni", "Ni", "Ni", "Ni", "Ni", "Ni", "Ni", "As", "As", "As", "Ga", "Ga", "Ni", "Ni", "Ga", "Ga", "As", "As", "As", "As", "Ga", "Ga", "Ga", "Ga", "As", "As", "As", "As", "Ga", "Ga", "Ga", "Ga", "As", "As", "As", "As", "Ga", "Ga", "Ga", "Ga", "As", "As", "As", "As", "Ga", "Ga", "Ga", "Ga", "As", "As", "As", "As", "Ga", "Ga", "Ga", "Ga", "As", "As", "As", "As", "Ga", "Ga", "Ga", "Ga", "Ga", "As", "Ga", "As", "As", "As", "Ni", "Ni", "Ni", "Ni", "Ni", "Ni", "Ni", "Ni", "Ni", "Ni", "Ge", "Ge", "Ge", "Ge", "Ge", "Ni", "Ni", "Ni", "Ni", "Ni", "Ni", "Ni", "Ni", "Ni", "Ni", "Ni", "Ni", "Ni", "Ni", "Ni", "Ni", "Ni", "Ni", "Ni", "Ni", "Ge", "Ge", "Ge", "Ge", "Ge", "Ni", "Ni", "Ni", "Ni", "Ni", "Ni", "Ni", "Ni", "Ni", "Ni", "Ni", "Ni", "Ni", "Ni", "Ni", "Ge", "Ge", "Ge", "Ge", "Ge", "Ni", "Ni", "Ni", "Ni", "Ni", "Ni", "Ni", "Ni", "Ni", "Ni"], "cartesian_positions_angstrom": [[7.314, 3.35, -14.466], [4.072, 1.72, -14.449], [5.634, 6.525, -14.442], [0.948, 0.095, -14.437], [2.512, 4.953, -14.436], [6.468, 0.914, -14.419], [4.896, 4.144, -14.402], [0.118, 5.73, -14.372], [1.723, 2.536, -14.358], [3.285, 7.332, -14.322], [7.251, 7.311, -12.772], [0.069, 1.707, -12.784], [6.524, 4.944, -12.726], [5.729, 2.532, -12.725], [0.972, 4.136, -12.666], [3.354, 3.355, -12.664], [4.872, 0.126, -12.666], [4.09, 5.715, -12.61], [2.468, 0.955, -12.594], [1.7, 6.494, -12.594], [7.391, 3.315, -11.277], [0.768, 0.078, -11.262], [4.162, 1.772, -11.164], [5.665, 6.514, -11.044], [2.565, 4.918, -10.957], [6.527, 0.708, -10.769], [5.111, 4.211, -10.735], [2.243, 1.606, -9.549], [5.999, 2.317, -9.151], [1.986, 3.922, -8.688], [6.125, 7.912, -8.539], [5.82, 4.593, -8.472], [2.127, 7.513, -8.447], [7.971, 4.064, -7.205], [4.047, -0.001, -7.075], [3.892, 4.056, -7.057], [0.147, 7.996, -7.092], [4.005, 6.034, -5.614], [4.012, 2.02, -5.673], [8.024, 6.001, -5.664], [8.022, 2.034, -5.724], [6.015, 2.005, -4.253], [6.015, 6.015, -4.253], [2.005, 2.005, -4.253], [2.005, 6.015, -4.253], [6.015, 4.01, -2.835], [6.015, 0.0, -2.835], [2.005, 4.01, -2.835], [2.005, 0.0, -2.835], [0.0, 0.0, -1.418], [0.0, 4.01, -1.418], [4.01, 0.0, -1.418], [4.01, 4.01, -1.418], [0.0, 2.005, 0.0], [0.0, 6.015, 0.0], [4.01, 2.005, 0.0], [4.01, 6.015, 0.0], [2.005, 6.015, 1.418], [2.005, 2.005, 1.418], [6.015, 6.015, 1.418], [6.015, 2.005, 1.418], [2.005, 0.0, 2.835], [2.005, 4.01, 2.835], [6.015, 0.0, 2.835], [6.015, 4.01, 2.835], [4.01, 4.01, 4.253], [4.01, 0.0, 4.253], [8.019, 4.01, 4.253], [8.019, 0.0, 4.253], [3.756, 6.052, 5.68], [4.142, 2.036, 5.683], [7.904, 5.98, 5.658], [8.252, 1.966, 5.726], [6.198, 1.599, 6.96], [5.826, 6.085, 6.914], [2.285, 2.102, 7.306], [1.733, 5.886, 7.295], [5.975, 7.9, 8.815], [2.06, 4.009, 9.035], [5.225, 5.313, 9.119], [3.408, 0.744, 9.213], [0.551, 7.158, 9.223], [6.736, 2.594, 9.21], [7.572, 0.796, 10.537], [4.405, 7.15, 10.584], [5.157, 1.565, 10.617], [0.436, 3.227, 10.577], [6.83, 6.377, 10.672], [3.569, 4.735, 10.65], [1.201, 5.563, 10.75], [2.776, 2.376, 10.738], [1.98, -0.035, 10.795], [5.986, 3.975, 10.835], [5.992, -0.034, 12.367], [1.158, 1.596, 12.388], [2.818, 6.355, 12.391], [7.616, 4.777, 12.407], [4.369, 3.156, 12.412], [5.158, 5.619, 12.412], [6.851, 2.31, 12.411], [3.633, 0.744, 12.441], [0.348, 7.234, 12.445], [1.97, 3.957, 12.46], [1.174, 5.591, 14.13], [5.995, 3.968, 14.104], [2.792, 2.356, 14.151], [7.598, 0.76, 14.181], [4.394, 7.184, 14.173], [0.374, 3.162, 14.169], [5.21, 1.569, 14.141], [1.992, -0.035, 14.132], [6.783, 6.376, 14.138], [3.59, 4.779, 14.151], [1.986, 3.98, 15.881], [6.781, 2.378, 15.897], [3.593, 0.769, 15.894], [0.382, 7.17, 15.886], [5.203, 5.557, 15.888], [7.594, 4.775, 15.886], [4.395, 3.169, 15.888], [1.186, 1.559, 15.894], [5.996, -0.04, 15.899], [2.782, 6.382, 15.89], [1.182, 5.573, 17.628], [5.994, 3.972, 17.638], [2.784, 2.37, 17.624], [7.599, 0.762, 17.628], [4.39, 7.172, 17.618], [0.383, 3.17, 17.617], [5.193, 1.566, 17.638], [1.979, -0.042, 17.628], [6.799, 6.376, 17.628], [3.586, 4.771, 17.626], [1.973, 3.969, 19.368], [6.814, 2.372, 19.363], [3.579, 0.754, 19.351], [0.382, 7.171, 19.373], [5.191, 5.581, 19.359], [7.602, 4.768, 19.379], [4.384, 3.17, 19.372], [1.184, 1.566, 19.38], [5.992, -0.04, 19.371], [2.785, 6.371, 19.375], [1.189, 5.564, 21.125], [5.982, 3.965, 21.096], [2.79, 2.36, 21.097], [7.595, 0.77, 21.104], [4.389, 7.185, 21.102], [0.378, 3.163, 21.141], [5.182, 1.566, 21.076], [1.993, -0.044, 21.11], [6.791, 6.374, 21.108], [3.591, 4.771, 21.096]]}}], "notes_on_the_results": {"notes": ["the search could add or remove atoms at the chemical potentials given, as if from a reservoir, and the interface energy includes what that gained; had the two crystals been their only source, with pure elements left over, the same cells would give 1.41 J/m², or less if those elements reacted in turn", "the calculated gap is 0.2 to 0.4 eV narrower than the measured one"]}, "run_times": ["structure search with the learned potential PET-MAD (153 atoms): 816 s on 16 vCPUs (Intel Xeon).", "r²SCAN relaxation in our DFT code (153 atoms): 168 s on 16 vCPUs (AMD EPYC).", "r²SCAN single point in our DFT code (153 atoms): 3,533 s on 16 vCPUs (AMD EPYC)."]}